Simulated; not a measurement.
{"formula": "HoZn2", "space_group": "Imma", "property": "optical response and colour of a metal", "method": {"name": "r²SCAN", "program": "our DFT code", "known_error": "In our tests on 21 metals, its reflectance near 633 nm missed the measured one by 4 percentage points in the median, but by 19 to 28 in copper, TiN and AuAl₂, and in an earlier test by 38 in VN."}, "notes": ["The spectrum is that of independent particles, without local fields or spin–orbit coupling. The free electrons' damping isn't calculated, but taken as 0.1 eV. The transitions between bands are smeared by 0.1 eV, and their lifetimes, which would smooth peaks and dips, are left out.", "A reflectance is a flat surface's at normal incidence, and the colour is that of its mirror reflection in daylight. They and ε are means over polarisations. The film is free-standing and has that mean ε, and the sunlight is AM1.5G. The sphere is far smaller than the wavelength, and a value for a range is a mean over photon energy.", "The 4f electrons of Ho are held in the core, so every transition from or to them is missing.", "The lowest plasmon is taken as the first energy at which ε₁ rises through zero with an ε₂ under 2, or under 5 if that zero is sharp. The strongest peak of energy loss can lie far higher. Over 8 eV ε₁ often grazes zero, so the plasmon can be many eV wide, and another zero could have counted. Its energy hasn't been tested against measurement.", "The remaining notes are on the crystal's structure and ground state.", "Ho is calculated as trivalent, with its 4f electrons held in the core, so their moment and levels are left out. Its PAW file is pslibrary's, regenerated with an added f projector that was set by agreement with VASP."], "caution": "The crystal's structure or ground state is in some doubt; see the notes after the results.", "structure": {"cell": {"a": 4.405, "b": 7.006, "c": 7.492}, "sites": [["Ho", "4e", 0, 0.25, 0.0281], ["Zn", "8h", 0, 0.0424, 0.666]], "relaxed_in": "r²SCAN", "starting_structure": "a measured one from the Crystallography Open Database"}, "values": {"unscreened_plasma_energy_of_free_electrons_eV": 4.29, "least_unscreened_plasma_energy_over_polarisations_eV": 3.88, "polarisation_of_plasmon_and_onset": "along a", "lowest_plasmon_eV": 13.45, "interband_onset_eV": null, "reflectance_percent": {"450 nm": 43, "550 nm": 54, "633 nm": 57, "650 nm": 59}, "permittivity_at_633_nm": {"ε1": -7.0, "ε2": 13}, "interband_ε2": {"0.5 eV": 59, "0.75 eV": 57, "1 eV": 41, "1.25 eV": 24, "1.5 eV": 20, "2 eV": 12, "3 eV": 8.1, "5 eV": 8.7}, "plasmonic_quality_−ε1/ε2_at_633_nm": 0.54, "colour_CIELAB": {"L*": 78, "a*": 1, "b*": 11, "C*": 11}, "sunlight_absorbed_by_an_opaque_piece_percent": 38, "daylight_through_a_10_nm_film_percent": 38, "width_of_hyperbolic_range_eV": 0.0, "absorption_of_a_small_sphere_in_water_um2_per_um3": {"400 to 700 nm": 25, "700 to 1350 nm": 5.6}, "mean_interband_ε2_from_800_to_2500_nm": 39}, "ground_state": {"method": "r²SCAN", "program": "our DFT code", "energy_above_hull_meV_per_atom": 0, "magnetic_order_without_4f_moments": "none"}, "notes_on_the_results": {"notes": ["The free electrons' plasma energy is 4.29 eV (4.9 along a, 4.0 along b and 3.9 along c). The plasmon is given for light polarised along a, where the crystal conducts best. That polarisation's ε₁ first rises through zero at 2.44 eV, but with an ε₂ of 7.2 that is too damped to count as a plasmon. The lowest zero that is sharp, or has little loss, is the plasmon at 13.45 eV.", "Up to 8 eV, the mean ε₂ of the transitions between bands has a local peak of 12 at 4.6 eV. For light polarised along a, the ε₂ of the transitions between bands is already over 1 at 0.3 eV, the lowest energy that is looked at, so no onset is given. A clear window, in which it stays under 1 just above the plasmon, is looked for only where the plasmon lies under 5 eV.", "At 633 nm, by axis, ε is −1.9 + 8.1i along a, −12 + 17i along b and −7.2 + 14i along c. Depending on the polarisation, it reflects 44% along a, 67% along b and 60% along c, a contrast of 23 points.", "The absorption of a small sphere of it in water has no strong, clear peak between 0.5 and 5 eV, but rises to 62 μm² per μm³ by 5 eV. The sphere's plasmon needs ε₁ near −3.5 and a small ε₂.", "From 2.45 eV to 3.83 eV, ε₁ is negative for one polarisation and positive for another, and that is the widest of several such stretches. But to count as hyperbolic it has to be larger in size than ε₂ in both, and no such range is 0.05 eV wide. Within that stretch it comes nearest at 2.91 eV, where ε is 2.9 + 7.7i along a, −3.1 + 8.4i along b and −1.9 + 9.1i along c.", "The remaining notes are on the crystal's structure and ground state.", "Only estimates put some other structures of this formula higher, so one may still be lower. They rest partly on a stored DFT result in VASP's r²SCAN, shifted by a fit to the scale of our DFT code's r²SCAN, and partly on structures that a learned potential relaxed, and DFT didn't."]}, "run_times": {"this_property": ["Our DFT code, r²SCAN single point with independent-particle optics (6 atoms, 540 k-points, 44 empty bands): 10 min on 4 vCPUs (AMD EPYC)."]}}